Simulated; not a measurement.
{"formula": "Mg3InSn2", "space_group": "C2/c", "property": "optical response and colour of a metal", "method": {"name": "r²SCAN", "program": "dft", "known_error": "In our tests on 21 metals, its reflectance near 633 nm missed the measured one by 4 percentage points in the median, but by 19 to 28 in copper, TiN and AuAl₂, and in an earlier test by 38 in VN."}, "notes": ["The spectrum is that of independent particles, without local fields or spin–orbit coupling. The free electrons' damping isn't calculated, but taken as 0.1 eV. The transitions between bands are smeared by 0.1 eV, and their lifetimes, which would smooth peaks and dips, are left out.", "A reflectance is a flat surface's at normal incidence, and the colour is that of its mirror reflection in daylight. They and ε are means over polarisations. The film is free-standing and has that mean ε, and the sunlight is AM1.5G. The sphere is far smaller than the wavelength, and a value for a range is a mean over photon energy.", "The lowest plasmon is taken as the first energy at which ε₁ rises through zero with an ε₂ under 2, or under 5 if that zero is sharp. The strongest peak of energy loss can lie far higher. Over 8 eV ε₁ often grazes zero, so the plasmon can be many eV wide, and another zero could have counted. Its energy hasn't been tested against measurement.", "The remaining notes are on the crystal's structure and ground state.", "r²SCAN puts grey tin, the reference for Sn, about 0.1 eV per atom too far below white tin, the metal (against the real difference in Mehl et al., arXiv:2010.07168). So a metal's formation energy can be about 0.1 eV too high for each Sn atom, as our fit to measured intermetallics also finds, with a wide scatter. That changes its energy above the hull only where elemental Sn is a competing phase."], "caution": "The crystal's structure or ground state is in some doubt; see the notes after the results.", "structure": {"cell": {"a": 14.303, "b": 6.071, "c": 6.877, "beta": 103.78}, "sites": [["Mg", "4e", 0, 0.2317, 0.25], ["Mg", "8f", 0.1697, 0.5021, 0.084], ["In", "4e", 0, 0.7179, 0.25], ["Sn", "8f", 0.152, -0.0022, 0.5786]], "relaxed_in": "r²SCAN", "starting_structure": "a calculated one from the Alexandria database"}, "values": {"unscreened_plasma_energy_of_free_electrons_eV": 5.2, "least_unscreened_plasma_energy_over_polarisations_eV": 4.04, "polarisation_of_plasmon_and_onset": "in the direction in which the crystal conducts best", "lowest_plasmon_eV": 12.22, "interband_onset_eV": null, "reflectance_percent": {"450 nm": 77, "550 nm": 76, "633 nm": 74, "650 nm": 73}, "permittivity_at_633_nm": {"ε1": -19, "ε2": 35}, "interband_ε2": {"0.5 eV": 113, "0.75 eV": 78, "1 eV": 62, "1.25 eV": 49, "1.5 eV": 44, "2 eV": 34, "3 eV": 12, "5 eV": 2.3}, "plasmonic_quality_−ε1/ε2_at_633_nm": 0.53, "colour_CIELAB": {"L*": 90, "a*": -1, "b*": -1, "C*": 1}, "sunlight_absorbed_by_an_opaque_piece_percent": 25, "daylight_through_a_10_nm_film_percent": 12, "width_of_hyperbolic_range_eV": 0.0, "absorption_of_a_small_sphere_in_water_um2_per_um3": {"400 to 700 nm": 7.6, "700 to 1350 nm": 2.4}, "mean_interband_ε2_from_800_to_2500_nm": 66}, "ground_state": {"method": "r²SCAN", "program": "dft", "energy_above_hull_meV_per_atom": 125, "magnetic_order": "none"}, "notes_on_the_results": {"notes": ["The free electrons' plasma energy is 5.20 eV (6.6 at 3° from c, 4.6 nearly perpendicular to the bc plane and 4.0 along b). The plasmon is given for light polarised in the direction in which the crystal conducts best. With the transitions between bands, the lowest plasmon lies at 12.22 eV, where that polarisation's ε₁ rises through zero and ε₂, with the free electrons' part, is 0.14.", "For light polarised in the direction in which the crystal conducts best, the ε₂ of the transitions between bands is already over 1 at 0.3 eV, the lowest energy that is looked at, so no onset is given. A clear window, in which it stays under 1 just above the plasmon, is looked for only where the plasmon lies under 5 eV.", "At 633 nm, depending on the polarisation, the reflectance runs from 69 to 79%, a contrast of 10 points.", "The absorption of a small sphere of it in water has no strong, clear peak between 0.5 and 5 eV, but rises to 95 μm² per μm³ by 5 eV. The sphere's plasmon needs ε₁ near −3.5 and a small ε₂.", "From 0.78 eV to 1.68 eV, ε₁ is negative for one polarisation and positive for another. But to count as hyperbolic it has to be larger in size than ε₂ in both, and no such range is 0.05 eV wide. Within that stretch it comes nearest at 1.11 eV, where ε is −67 + 65i along c and 12 + 47i along b.", "The remaining notes are on the crystal's structure and ground state.", "Another structure of this formula, one from Alexandria in space group Cmmm, lies 29 meV per atom below the crystal."]}, "run_times": {"this_property": ["r²SCAN single point with independent-particle optics (12 atoms, 243 k-points, 154 bands, k·p interpolation between the k-points): 1.9 min on 16 vCPUs (Intel Xeon)."]}}